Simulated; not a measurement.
{"formula": "La2MgZnSe5", "space_group": "Cmc2_1", "property": "effective masses", "method": {"name": "r²SCAN without spin–orbit coupling or phonons, as the bare bands' conductivity masses, averaged over each edge's carriers at 300 K", "program": "The DFT code and BoltzTraP2 26.3.1", "known_error": "In our tests against HSE06 with spin–orbit coupling, r²SCAN's mean masses were 8% off for the electrons of 12 semiconductors and 13% off for the holes of nine, which were mostly too light."}, "notes": ["A carrier's mass is the harmonic mean over directions.", "The distance to the next band is the least at one k-point, among the states within 0.1 eV of the edge.", "Coordinates of k are in the reciprocal axes of the conventional cell.", "The remaining notes are on the crystal's structure and ground state.", "The gap in r²SCAN is typically 20 to 30% too narrow, by our tests."], "structure": {"cell": {"a": 4.119, "b": 17.619, "c": 12.137}, "sites": [["La", "4a", 0, 0.1149, 0], ["La", "4a", 0, 0.1319, 0.3837], ["Mg", "4a", 0, 0.2036, 0.6749], ["Zn", "4a", 0, 0.4423, 0.2339], ["Se", "4a", 0, 0.0483, 0.63], ["Se", "4a", 0, 0.2882, 0.0246], ["Se", "4a", 0, 0.3115, 0.33], ["Se", "4a", 0, 0.3544, 0.6871], ["Se", "4a", 0, 0.4969, 0.9118]], "relaxed_in": "r²SCAN", "starting_structure": "a calculated one from the Alexandria database"}, "values": {"electron_mass_mₑ": 0.85, "electron_masses_by_direction_mₑ": {"along a": 0.56, "along c": 0.84, "along b": 1.9}, "electron_density_of_states_mass_mₑ": 0.98, "effective_density_of_conduction_states_at_300_K_per_cm3": 2.4e+19, "conduction_bottom_at": "zone-boundary point k = (0, 1, 0)", "distance_to_the_next_conduction_band_eV": 0.36, "hole_mass_mₑ": 0.77, "hole_masses_by_direction_mₑ": {"along b": 0.44, "along c": 1.1, "along a": 1.4}, "hole_density_of_states_mass_mₑ": 0.83, "effective_density_of_valence_states_at_300_K_per_cm3": 1.9e+19, "valence_top_at": "Γ", "distance_to_the_next_valence_band_eV": 0.04}, "ground_state": {"method": "r²SCAN", "program": "dft", "energy_above_hull_meV_per_atom": 17, "magnetic_order": "none"}, "run_times": {"this_property": ["r²SCAN single point with band energies, 6 runs (18 atoms, 24 k-points): from 23 s (bands at 28 k-points) to 97 s (bands at 320 k-points) on 16 vCPUs (AMD EPYC), summing to 6.6 min.", "BoltzTraP2, band interpolation and Boltzmann transport (18 atoms, 6 bands, 503 irreducible k-points): 15 s on 4 vCPUs (AMD EPYC).", "Together these used 1.8 vCPU-hours."]}}